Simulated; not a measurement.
{"formula": "MnIr5", "space_group": "Amm2", "property": "electric field gradients and quadrupole couplings", "method": {"name": "r²SCAN", "program": "dft", "known_error": "In our tests on 74 crystals, none a known magnet or with a U, 83 quadrupole couplings lay typically 10% from the measured ones, but small ones can be far off, and in four salts with nearly degenerate d orbitals Fe's Mössbauer splittings were mostly 1.6 to 3 times too large."}, "notes": ["Spin–orbit coupling is left out, which can move the gradients at and beside Ir. In our tests it moved some heavy elements' by next to nothing, and Bi's in Bi₂Se₃ by over half.", "The gradients are those of the magnetic state, whose order, uneven filling of the orbitals or slight distortion can give a site a gradient or an asymmetry that the structure's symmetry forbids. An NQR line leaves out the hyperfine field of that order, which would split it.", "The remaining notes are on the crystal's structure and ground state.", "r²SCAN can give a metal moments that are too large, or that the real one lacks, and can choose the wrong order."], "caution": "Some of these results are doubtful; see the notes after them.", "values": {"sites": null}, "structure": {"cell": {"a": 4.37, "b": 2.732, "c": 14.127}, "sites": [["Mn", "2a", 0, 0, 0], ["Ir", "2a", 0, 0, 0.3354], ["Ir", "2a", 0, 0, 0.6638], ["Ir", "2b", 0.5, 0, 0.1106], ["Ir", "2b", 0.5, 0, 0.4466], ["Ir", "2b", 0.5, 0, 0.78]], "relaxed_in": "r²SCAN", "starting_structure": "a calculated one from the Alexandria database"}, "ground_state": {"method": "r²SCAN", "program": "dft", "energy_above_hull_meV_per_atom": 76, "magnetic_order": "antiferromagnetic"}, "notes_on_the_results": {"notes": ["The gradients are for atoms at rest. Vzz is the tensor's principal value of largest size, in 10²¹ V/m², and η its asymmetry. C_Q is the size of eQVzz/h, for ¹⁹¹Ir, which has spin 3/2 and Q = +816 mb (Stone, IAEA, INDC(NDS)-0833, 2021). A site's number counts its element's sites in the structure's order. None is given as a value, since a gradient at Ir didn't settle.", "At Ir1, Vzz = +3.25 along c and η = 0.29, so ¹⁹¹Ir has C_Q = 64.1 MHz and its NQR line at 32.5 MHz.", "The gradient at Ir2 didn't settle, since its Vzz of about +0.65 changes by 0.42 on a coarser mesh of k-points.", "The gradient at Ir3 didn't settle, since its Vzz of about −1.12 changes by 0.69 on a coarser mesh of k-points.", "At Ir4, Vzz = −0.59 towards a neighbouring Ir and η = 0.59, so ¹⁹¹Ir has C_Q = 11.6 MHz and its NQR line at 6.14 MHz. A coarser mesh of k-points changes it by 21%.", "At Ir5, Vzz = −2.31 along c and η = 0.49, so ¹⁹¹Ir has C_Q = 45.6 MHz and its NQR line at 23.7 MHz. A coarser mesh of k-points changes it by 10%.", "By Löwdin's projections, Ir1's d orbitals hold 7.90 electrons, and dxy + dx²−y² − (dxz + dyz)/2 − dz² is −0.10, with z along the axis of Vzz; Ir4's d orbitals hold 7.94 electrons, and dxy + dx²−y² − (dxz + dyz)/2 − dz² is +0.03, with z along the axis of Vzz; Ir5's d orbitals hold 7.87 electrons, and dxy + dx²−y² − (dxz + dyz)/2 − dz² is −0.04, with z along the axis of Vzz. These counts move charge from anions to cations, so they compare only between sites with like neighbours, and to about 0.03 electron. A positive imbalance makes Vzz more positive, but uneven p orbitals, which aren't counted, often outweigh it.", "Vzz at other sites: Mn +1.65.", "At another element's site that isn't called unsure, a coarser mesh of k-points may change the gradient by up to a quarter, or by 0.04 × 10²¹ V/m² where it is small.", "The remaining notes are on the crystal's structure and ground state.", "Another structure of this formula, one from Alexandria in space group P2/m, lies 58 meV per atom below the crystal."]}, "run_times": {"this_property": ["r²SCAN single point with electric field gradients, 2 runs (12 atoms, spin-polarised, 800 eV cutoff): 4.0 min (540 k-points) and 34 min (1,134 k-points) on 16 vCPUs (AMD EPYC).", "r²SCAN single point (12 atoms, 540 k-points, spin-polarised): 89 s on 16 vCPUs (AMD EPYC).", "Together these used 11 vCPU-hours."]}}